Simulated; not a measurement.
{"formula": "Li2GeO3", "space_group": "Cmc2_1", "property": "point defect", "of": {"defect": "interstitial H"}, "method": {"name": "r²SCAN supercell at one k-point, searched from several starting structures in PBEsol, corrected for its size, and set against HSE06's band edges", "program": "VASP 6.6.1, with our DFT code for the band edges and the permittivity, and pydefect 0.10.1 for the correction"}, "notes": ["Charges from +1 to −1 were calculated, in a supercell of 72 atoms whose images lie 9.6 Å apart. There, at one mean-value k-point, away from Γ, VASP relaxed twelve defect structures with PBEsol, and then, with r²SCAN, the best at each charge that the defect held. A relaxation stops, often at its first step in the second functional, once it is predicted to gain under 4 meV more in the first or 8 meV in the second, and that gain is counted. One that runs out of steps may have up to 50 meV left. The size correction (after Kumagai and Oba) uses a static permittivity of 5.8 to 7.5 by axis.", "Only its likeliest places were calculated, so a lower one may have been missed. Only the nearest neighbours are listed, so longer bonds may be left out. HSE06 often makes so wide a gap too narrow, by a few tenths of an eV or, in the widest, by over 2 eV, so levels may lie further from one edge or both than is given, and one just inside the true gap may be missed. The edges' error also passes into the formation energies of charged states, and of those with a shallow or localised carrier.", "The remaining notes are on the crystal's structure and ground state.", "The gap in r²SCAN is typically 20 to 30% too narrow, by our tests."], "caution": "Some of these results are doubtful; see the notes after them.", "structure": {"cell": {"a": 9.583, "b": 5.449, "c": 4.852}, "sites": [["Li", "8b", 0.1755, 0.158, 0], ["Ge", "4a", 0, 0.3209, 0.4912], ["O", "4a", 0, 0.3655, 0.8621], ["O", "8b", 0.1532, 0.1813, 0.3974]], "relaxed_in": "r²SCAN", "starting_structure": "a measured one from the Crystallography Open Database"}, "values": {"host_band_gap_eV": 5.67, "stable_charges": null, "transition_levels": [{"charges": "+1/0", "above_valence_band_eV": null, "below_conduction_band_eV": null}, {"charges": "0/-1", "above_valence_band_eV": null, "below_conduction_band_eV": null}], "formation_energy_with_fermi_level_at_valence_band_top_eV": {"+1": -2.12, "0": null, "-1": 6.64}, "formation_energy_with_fermi_level_in_mid_gap_eV": 0.71, "growth_for_these_energies": {"favours_the_defect": "most", "chemical_potentials_from_elements_at_0_K_eV": {"H": -0.71}, "in_equilibrium_with": ["H₂ gas at 1000 K and 1 bar"]}, "unpaired_electrons": {"+1": 0, "0": 1, "-1": 0}}, "ground_state": {"method": "r²SCAN", "program": "our DFT code", "energy_above_hull_meV_per_atom": 5, "magnetic_order": "none"}, "notes_on_the_results": {"notes": ["Aligned by the mean electrostatic potential, HSE06's valence-band top lies 0.84 eV below r²SCAN's, and its conduction-band bottom 0.35 eV above r²SCAN's, whose gap is 4.48 eV with the supercell's settings. Unless it is said below, a deep level stays put while those edges move, so its depth changes by that edge's shift.", "At a charge of +1, it has 1 O at 1.01 Å, and one Li atom has moved 0.8 Å away from it. At a charge of −1, it has 1 Ge at 1.55 Å. At a charge of 0 the defect has the localised electron. 35% of its orbital is on one Ge, with 46% in all on three O nearby. The Ge's 4 bonds to O, of 1.72 to 1.82 Å, lengthen by between 0.06 and 0.25 Å. The Ge moves 0.19 Å relative to those neighbours.", "The following capture's numbers are only for information, and aren't settled, since the energy of one of its two charges isn't. At a charge of 0 the defect can capture a hole from the valence-band top, which frees 4.36 eV. The atoms then move, by 3.2 amu^½ Å in mass-weighted distance, and give 1.99 eV to phonons, so the emission peaks at 2.37 eV. Of that relaxation, 0.36 eV is the correction for the cell's size, mostly for the ions' polarisation beyond it. The motion and its forces are only those within the cell. By the forces that set off that motion, the phonons' mean energy is 71 meV, and so the Huang–Rhys factor is 28. That makes the band 0.88 eV wide at half its height in the cold, and 0.94 eV at 300 K. The two states' parabolas cross 0.70 eV up, which is the classical barrier to capture without light. Any error in HSE06's gap passes into these energies.", "At a charge of 0 the electron is loosely trapped. In our tests such ones came out up to 1.1 eV deeper than in HSE06, so that charge's energy and levels aren't settled.", "These numbers aren't settled, and are only for information. The charges that came out stable are +1, 0 and −1. With the Fermi level at the valence-band top, the formation energy came out at 2.23 eV at a charge of 0. A localised carrier's energy is from an orbital of the distorted cell without it, and moves with its band edge from r²SCAN to HSE06. Counted from the valence-band top, the runs put the level (+1/0) at 4.36 eV and the level (0/−1) at 4.40 eV.", "H₂ is taken as no richer than at 1000 K and 1 bar, and all else is at 0 K. Steam and hydrogen's other gaseous compounds are counted only as solids at 0 K, so in a crystal that hydrogen reduces easily the true formation energy is higher. With the Fermi level less than 2.12 eV above the valence-band top its energy is below zero, so it would form until it had pushed the Fermi level back.", "The remaining notes are on the crystal's structure and ground state.", "The crystal lies 5 meV per atom above another structure of this formula, one built by analogy with a form of Li₂SnO₃, in space group C2/c."], "on_the_method": {"known_error": "This sort of defect wasn't checked systematically, but donors' levels deeper than 0.1 eV were 0.4 eV from measured ones on average, and anion vacancies' 0.6 eV; formation energies were 0.5 eV off for Schottky and Frenkel pairs, nearly all in halides, and a like calculation of neutral oxygen vacancies was 0.8 eV off."}}, "run_times": {"this_property": ["Our DFT code, r²SCAN single point (12 atoms, 96 k-points): 5 s on 4 vCPUs (Intel Xeon 6975P-C).", "Our DFT code, HSE06 single point with band energies (12 atoms, 48 k-points, bands at 3 k-points): 31 s on 16 vCPUs (AMD EPYC).", "Our DFT code, r²SCAN single point with band energies (12 atoms, 162 k-points, bands at 4 k-points): 13 s on 4 vCPUs (AMD EPYC).", "Our DFT code, r²SCAN DFPT Γ-point phonons, permittivity and Born charges with their ground state (12 atoms, 96 k-points, further k-points of its own for the field's response): 35 s on 4 vCPUs (AMD EPYC 9R45).", "pydefect, finite-size charge corrections, 20 runs: 2 to 4 s each on 4 vCPUs (AMD EPYC), summing to 53 s.", "Its runs, timed or not, include those on the perfect crystal, and any on an element, but not those behind its hull of competing phases."]}}